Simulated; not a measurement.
{"formula": "Hf5NbN6", "space_group": "C2/m", "property": "orbital make-up of the electronic states", "method": {"name": "r²SCAN, with Löwdin's projections of the states", "program": "our DFT code", "known_error": "In our tests on 61 crystals, our DFT code and VASP agreed within 0.05 eV on a centre and 1 point on a share nine times in ten, but another choice of orbitals often changes a share by 10 to 60% of itself, and typically moves a centre by 0.1 eV, or by 0.3 for an early metal's d and 0.7 for a metal's p."}, "notes": ["Our DFT code projects the states on free atoms' orbitals, made orthogonal by Löwdin's method, and our own script averages over energy, so counts and shares are approximate.", "A shell's centre is the mean energy of the middle 80% of its filled states, over all its element's atoms, and its marks are the means around their 10% and 90% points. Its count includes its share of the bonds, so a formally empty shell has one too.", "What a shell has below the lowest energy that is counted, as in the 2s bands of N, O and F, is left out, so its count can be short.", "Energies are from the Fermi level, and states are counted down to −12 eV. A shell may have gaps between its marks, so its centre is a mean and needn't be a level. Weight in a distant band can pull a mark far out, and the centre too.", "Densities of states are of both spins, and are converged to about 5%, except beside narrow peaks and in dips. Those at the Fermi level are averaged over about 0.1 eV, so beside a steep edge they take in its tail.", "The rest of the states lies in shells that aren't named, such as most elements' outer s, or in no orbital, as between the atoms. Most metals' empty p shells aren't projected on, so their neighbours' counts and shares take in part of that weight.", "These states are calculated without spin–orbit coupling, which would split Hf 5d."], "structure": {"cell": {"a": 5.534, "b": 9.577, "c": 5.505, "beta": 109.23}, "sites": [["Hf", "2a", 0, 0, 0], ["Hf", "4g", 0, 0.3389, 0], ["Hf", "4h", 0, 0.166, 0.5], ["Nb", "2d", 0, 0.5, 0.5], ["N", "4i", 0.2411, 0, 0.7525], ["N", "8j", 0.2429, 0.1721, 0.244]], "relaxed_in": "r²SCAN", "starting_structure": "a calculated one from the Alexandria database"}, "values": {"filled_shells": {"Hf 5d": {"electrons_per_atom": 2.3, "centre_eV": -5.1, "lower_mark_eV": -7.8, "upper_mark_eV": -0.9}, "Nb 4d": {"electrons_per_atom": 3.8, "centre_eV": -3.32, "lower_mark_eV": -7.0, "upper_mark_eV": -0.5}, "N 2p": {"electrons_per_atom": 4.1, "centre_eV": -6.0, "lower_mark_eV": -7.8, "upper_mark_eV": -3.9}}, "states_at_the_fermi_level_per_eV_per_atom": 0.26, "mean_states_per_eV_per_atom_in_ranges_from_the_fermi_level": {"−1.5 to 0 eV": 0.24, "−0.3 to 0 eV": 0.23, "0 to 0.3 eV": 0.31, "0 to 1.5 eV": 0.35}, "shares_at_the_fermi_level_percent": {"Hf 5d": 63, "N 2p": 17, "Nb 4d": 15, "the rest": 5}, "states_at_the_fermi_level_per_eV_per_atom_of_its_element": {"Hf 5d": 0.39, "Nb 4d": 0.47, "N 2p": 0.088}}, "ground_state": {"method": "r²SCAN", "program": "our DFT code", "energy_above_hull_meV_per_atom": 43, "magnetic_order": "none"}, "notes_on_the_results": {"notes": ["Within 1.5 eV of the Fermi level the density of states, per eV and atom and averaged over about 0.1 eV, is highest (0.39) at the upper end of that range. Within 1.5 eV of the Fermi level it is lowest (0.21) at the lower end of that range."]}, "run_times": {"this_property": ["Our DFT code, r²SCAN single point with density of states (12 atoms, 448 k-points, 2,548-point k-mesh for the density of states): 60 s on 16 vCPUs (AMD EPYC)."]}}